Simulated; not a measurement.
{"formula": "CaMg5Zn2", "space_group": "Immm", "property": "Bader charges", "method": {"name": "r²SCAN, with Bader's analysis of the density", "program": "our DFT code", "known_error": "In our tests on over 100 crystals, our DFT code's and VASP's mean charges of an element differed by 0.01 e in the median, and by about 0.3 e at most, in perchlorates, where our DFT code's match a calculation with all the electrons."}, "notes": ["A Bader charge is not an oxidation state: in a salt it's usually smaller, and in an alloy it also counts how the atoms share the space.", "Our own script averages the atoms' charges, and gives any maximum of the density on a bond between two like atoms of a non-metal or metalloid to those atoms.", "Electrons between the atoms, as in an electride, count as an atom's unless the density has a maximum there."], "structure": {"cell": {"a": 3.789, "b": 8.598, "c": 10.971}, "sites": [["Ca", "2a", 0, 0, 0], ["Mg", "2d", 0.5, 0, 0.5], ["Mg", "8l", 0, 0.1975, 0.3509], ["Zn", "4j", 0.5, 0, 0.2358]], "relaxed_in": "r²SCAN", "starting_structure": "a calculated one from the Alexandria database"}, "values": {"mean_charges_e": {"Ca": 1.34, "Mg": 0.96, "Zn": -3.07}, "mean_basin_volumes_Å3": {"Ca": 16.7, "Mg": 13.4, "Zn": 47.5}}, "ground_state": {"method": "r²SCAN", "program": "our DFT code", "energy_above_hull_meV_per_atom": 13, "magnetic_order": "none"}, "run_times": {"this_property": ["Our DFT code, r²SCAN single point with Bader charges (8 atoms, 540 k-points): 27 s on 4 vCPUs (AMD EPYC)."]}}